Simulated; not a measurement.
{"formula": "CuZn3InS5", "space_group": "P1", "property": "refractive index and optical absorption", "method": {"name": "r²SCAN by independent particles, moved to HSE06's gap, without excitons, local fields, phonons or spin–orbit coupling", "program": "dft", "known_error": "In our tests on 54 crystals with direct gaps over 1.2 eV, it missed the refractive index measured below the gap by 3% on average, while Abbe numbers were about a quarter too high, and absorption near the edge was often only half the measured."}, "notes": ["The onsets share the error of HSE06's gap. In our tests on 80 compounds of Cu or Ag, HSE06 missed the measured gap by 0.35 eV on average, and was usually too narrow.", "The remaining notes are on the crystal's structure and ground state.", "r²SCAN puts Cu's and Ag's filled d levels too high, so such a compound's gap is typically 0.6 to 1.1 eV too narrow, and can close."], "structure": {"cell": {"a": 6.321, "b": 6.658, "c": 10.172, "alpha": 109.11, "beta": 90.02, "gamma": 89.97}, "sites": [["Cu", "1a", 0, 0, 0], ["Cu", "1a", 0.4993, 0.8712, 0.3973], ["Zn", "1a", 0.0033, 0.2028, 0.4015], ["Zn", "1a", 0.4972, 0.265, 0.2067], ["Zn", "1a", 0.496, 0.4629, 0.5892], ["Zn", "1a", 0.4987, 0.6697, 0.0017], ["Zn", "1a", 0.9903, 0.4022, 0.7944], ["Zn", "1a", 0.9972, 0.7995, 0.598], ["In", "1a", 0.499, 0.0616, 0.7994], ["In", "1a", 0.9978, 0.5984, 0.1997], ["S", "1a", 0.3627, 0.9988, 0.0099], ["S", "1a", 0.3657, 0.4143, 0.7971], ["S", "1a", 0.3674, 0.7907, 0.5868], ["S", "1a", 0.3694, 0.1957, 0.3999], ["S", "1a", 0.3907, 0.6001, 0.2006], ["S", "1a", 0.8624, 0.88, 0.4077], ["S", "1a", 0.8675, 0.2478, 0.1984], ["S", "1a", 0.8677, 0.6714, 0.9895], ["S", "1a", 0.8672, 0.4698, 0.5974], ["S", "1a", 0.8913, 0.0678, 0.8014]], "relaxed_in": "r²SCAN", "starting_structure": "a calculated one from the Materials Project"}, "values": {"refractive_index_at_long_wavelengths": 2.39, "electronic_permittivity": 5.72, "refractive_index_at_589_nm": 2.58, "refractive_index_at_589_nm_by_polarisation": {"at 47° from b": 2.57, "at 24° from c": 2.57, "at 18° from a": 2.6}, "birefringence_at_long_wavelengths": 0.031, "birefringence_at_589_nm": 0.036, "abbe_number": null, "onset_of_direct_absorption_at_1_per_μm_eV": 2.25, "onset_above_band_gap_eV": 0.07, "onset_of_direct_absorption_at_10_per_μm_eV": 3.4, "direct_absorption_at_589_nm_per_μm": 0, "efficiency_of_an_ideal_solar_cell_0.5_μm_thick_by_direct_absorption_percent": 16.9}, "ground_state": {"method": "r²SCAN", "program": "dft", "energy_above_hull_meV_per_atom": 11, "magnetic_order": "none"}, "notes_on_the_results": {"notes": ["Every transition is moved up by 0.87 eV, which makes the least direct gap 2.18 eV, as in HSE06. That is also its band gap.", "The transition across r²SCAN's least direct gap, at Γ, is allowed: its Kane energy 2|p|²/m is 1.30 eV, as a mean over polarisations. Another strong transition lies only 0.09 eV higher, and isn't counted.", "Some polarisation reaches 1 per μm at 2.20 eV, and at 2.30 eV all of them do, a spread of 0.10 eV. The first polarisation lies at 18° from b and the last at 23° from a, 86° apart.", "Up to 9 eV, the mean ε₂, smoothed, has peaks of 2.6 at 3.7 eV and 9.6 at 6.9 eV.", "The mean index rises by 0.1254 from 656 to 486 nm, for an Abbe number of 12.6, which doesn't count, since the crystal absorbs at or near those wavelengths.", "Sunlight (AM1.5G) offers 11.0 mA/cm² above the band gap of 2.18 eV, of which a film 500 nm thick on a mirror, with no reflection at its front, absorbs 9.8. With only the radiative loss of a perfect absorber with that gap, a film's efficiency would be 16.9%."]}, "run_times": {"this_property": ["HSE06 single point (20 atoms, 36 k-points): 39 s on 32 vCPUs (AMD EPYC).", "r²SCAN single point with independent-particle optics, 2 runs (20 atoms, 48 k-points): 32 s (1 k-point for the optics, 29 empty bands) and 5.8 min (78 empty bands) on 16 vCPUs (AMD EPYC).", "Together these used 2.0 vCPU-hours."]}}